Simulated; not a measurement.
{"material": "amorphous Al₀.₉Nd₀.₁O₁.₀₉N₀.₂₇ on SiGe", "family": "amorphous insulators on silicon, germanium and other cubic channels", "design": {"channel": "SiGe", "host": "Al", "guest": "Nd", "share": 0.1, "nitrogen": 0.2}, "what": "band alignment of amorphous Al₀.₉Nd₀.₁O₁.₀₉N₀.₂₇ and SiGe(001), as the mean of 10 stacks", "method": "A stack is periodic, with two abrupt interfaces on SiGe(001), and has no native oxide, interlayer or hydrogen. No fixed charge is added. The insulator has just enough extra anions to take the electrons of the faces' cut bonds. The channel is an unstrained, ordered cell of eight atoms, and not a random alloy. The insulator was melted and quenched between the faces by the learned potential PET-MAD, with every mass set to 25 u, under restraints that keep the channel whole, its back bonds free of anions, the anions apart and the film unpolarised. Then r²SCAN relaxed it for up to about eight steps at one k-point, with the channel's inner planes held, and lined up the two sides by the potentials at their atoms. The insulator's edges are medians over 6 cells of the glass alone, which PET-MAD quenched and r²SCAN relaxed. They are from PBE0 with 1/ε∞ of exact exchange, in one snapshot of PET-MAD's zero-point and 300 K vibrations. The channel's edges are HSE06's at r²SCAN's lattice, with the valence edge raised as spin–orbit coupling raises r²SCAN's. The code is our DFT code, but for the channel's lattice and spin–orbit shift and the glass's ε∞, which are VASP's. VASP is version 6.6.1, in our patched build r9 for the channel, and our patched build r10 for the permittivity. Stacks and cells of the glass are tested by their structures, with limits of our own, and those that fail are left out of the means. A stack fails if no chain of bonds leads through its insulator, if it holds a molecule of N₂, or if it partly crystallised. A cell of the glass fails for either of the last two reasons, and also counts as partly crystallised if neighbouring cations' bond-order vectors q₆ overlap by over 0.5 on average. One with a bond between two anions is also run in r²SCAN on 2×2×2 k-points, and fails unless it has a gap of at least 0.5 eV there. Any that fail several tests are counted under only one. The method's own check against measurements was made without these tests. PET-MAD gives forces in two ways, as the gradient of its energy and by a quicker direct prediction, which needn't agree with it. The glass alone was quenched with the gradient. The stacks, and the glasses in the method's own check against measurements, were quenched with the direct forces. On average, the middles of the stacks' films are 94% as dense as the glass. In 5 of the 10 stacks that count, the potential bends inside the channel as if that had lost electrons to the film. The optical permittivity is from r²SCAN in VASP.", "check_against_measurements": {"summary": "This method failed its check, against internal photoemission from one group on 12 channels and photoemission from seven groups on silicon. Between channels, a change in the insulator's conduction edge over the channel's valence edge was 0.68 eV off (root mean square), where 0.5 was allowed and predicting no change gives 0.70. A change of insulator was 0.69 eV off for electrons, against 0.64, and 0.87 for holes, against 0.92. Without silica, both were about twice as far off as predicting no change. Against internal photoemission, the conduction edges of insulators other than silica lay 0.5 eV too low on silicon, on average, and 0.5 eV too high on germanium. Barriers for holes were 0.7 eV too high on average, and Al₂O₃'s and HfO₂'s on silicon 0.9 to 2.3 eV too high. Nine of the alloy channels weren't compared, SiGe among them. The channel's gap, which the barrier for electrons subtracts, is unchecked, as are the density, the permittivity and the bonds.", "properties": {}}, "known_limit": "Where our DFT code holds a lanthanide's 4f shell in the core, it uses pslibrary's PAW files with an added f projector. That projector was set by agreement with VASP, so a repeat in VASP isn't wholly independent.", "caveats": ["The potential feels no long-range field, and it sets where the ions near the interface end up, and so the interface's dipole. Melting eight pairs again in r²SCAN moved their mean barriers by up to 0.7 eV, and the standard errors leave that out.", "A stack has a gap if r²SCAN gives it over 0.3 eV at its one k-point. The others are averaged in, and the mean is unsound if they are the majority.", "The learned potential treated Nd as La. DFT has Nd with its 4f shell in the core, so the edges leave out any 4f levels.", "By our own rule, a cell is partly crystallised if its cations' strongest Bragg peak is over half a perfect crystal's. Glassy ones have 0.15 to 0.4 of it, and some lie between.", "The hybrid's gaps of these glasses can miss those of real films by about 2 eV either way. Silica's is 9.9 eV against a measured 8.9 (Afanas'ev and Stesmans, 2000)."], "percent_of_stacks_with_a_gap": 70.0, "channel_gap_ev": 0.881, "values": {"electron_barrier_ev": null, "hole_barrier_ev": null, "insulator_gap_ev": 5.637, "density_g_cm3": 3.512, "optical_permittivity": 3.167}, "standard_errors_of_sampling": {"electron_barrier_ev": null, "hole_barrier_ev": null, "insulator_gap_ev": 0.113, "density_g_cm3": 0.03, "optical_permittivity": 0.02}, "standard_deviation_between_stacks_ev": null, "with_the_glass_edges_from": {"r2scan": {"electron_barrier_ev": null, "hole_barrier_ev": null}, "hse06": {"electron_barrier_ev": null, "hole_barrier_ev": null}, "dielectric_dependent_pbe0_at_rest": {"electron_barrier_ev": null, "hole_barrier_ev": null}}, "tests_of_the_structures": {"stacks": {"calculated": 10, "passed": 10}, "cells_of_the_glass": {"calculated": 6, "passed": 6}}, "definitions": "The barrier for holes is the channel's valence edge less the insulator's, and that for electrons is the insulator's conduction edge less the channel's. By our own rule, the glass's valence edge passes over one filled level for every 20 anions, which in oxides usually puts it 0.2 to 0.7 eV under the highest, and with nitrogen can put it further. Its conduction edge passes over up to as many empty levels that are spread over fewer than ten atoms.", "notes_on_the_results": {"why_null": "Values of electron_barrier_ev, hole_barrier_ev and standard_deviation_between_stacks_ev that aren't known to be sound are left out."}, "run_times": ["r²SCAN and HSE06 on the channel's crystal in our DFT code (8 atoms): 40 s on 16 vCPUs (AMD EPYC).", "melt and quench of the insulator on the channel with PET-MAD, 10 runs (247 atoms): 1,049 to 2,420 s each on 16 vCPUs (AMD EPYC).", "r²SCAN relaxation of the stack in our DFT code, 10 runs (247 atoms): 175 to 553 s each on 16 vCPUs (AMD EPYC, Intel Xeon).", "melt, quench and vibrations of the glass with PET-MAD, on its energy's gradient, 6 runs (123 atoms): 3,493 to 4,657 s each on 4 vCPUs (AMD EPYC).", "r²SCAN relaxation of the glass in our DFT code, 6 runs (123 atoms): 98 to 244 s each on 16 vCPUs (AMD EPYC).", "levels of the glass in our DFT code, once with HSE06 and twice with dielectric-dependent PBE0, 6 runs (123 atoms): 162 to 364 s each on 16 vCPUs (AMD EPYC, Intel Xeon)."]}